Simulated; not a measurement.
{"material": "P6₃/mmc Ti(10-10) on P-3m1 Ag₂F(01-11)", "family": "joints between two conductors", "design": {"substrate": "Ag2F", "film": "Ti", "fit": 1}, "method": "One abrupt interface between two stoichiometric slabs in vacuum, at 0 K, with the film strained to the substrate. Indices are on the axes of each space group's standard setting. Each crystal was relaxed beforehand in r²SCAN+rVV10 in VASP. The learned potential PET-MAD ranked its faces and endings, and with D3 chose the arrangement, and but for magnetic metals and some other magnets set the film's thinning and inner displacements and each slab's far face, which DFT holds as they are. r²SCAN+rVV10 in our DFT code (PAW, 480 eV, dipole correction) relaxed up to 6 Å on each side of the interface, and the same atoms of each slab alone, for up to three pairs of endings. The values are those of the pair with the highest work of separation less the cost of its two cuts, which is the potential's less what the bare slabs gain in DFT.", "check_against_measurements": {"summary": "The works were compared with published values for 30 pairs. The 6 pairs of solid elements, whose values rest on estimated surface energies, were 0.27 J/m² off (root mean square), but the 24 of a metal on a carbide, nitride or boride, mostly measured as liquid drops and then raised by 28% (the median by which the solid metals' calculated surface energies exceed their liquids' measured surface tensions), were 1.3 J/m² too high on average, and their differences hardly beat predicting none (1.15 against 1.26 J/m²). The work functions of 41 faces, nearly all of elements, were 0.31 eV off, and 0.11 eV too low on average. Works between other compounds, and the distance, are unchecked. About a fifth of the library was added after this comparison: most of its magnets, ordered alloys and semimetals, every crystal of over 24 atoms, and those with Pr, Nd or a noble gas.", "properties": {"work of separation": {"bar": "missed, with an error in a change of 1.18 J/m², against a bar of 0.45 and 1.44 for predicting no change", "least_change_taken_as_resolved": "1.45 J/m²"}, "contact potential": {"bar": "missed, with an error in a change of 0.41 eV, against a bar of 0.30 and 0.82 for predicting no change", "least_change_taken_as_resolved": "0.45 eV"}}}, "warnings": ["Nothing tests how far the two crystals would react in time, or whether this interface could be grown. Other faces, endings or oxygen contents can give very different values."], "caution": "Some of these results are doubtful; see the notes after them.", "substrate": {"formula": "Ag2F", "space_group": "P-3m1", "lattice_lengths_A": [2.97, 2.97, 5.714], "face": "(01-11)", "cells_in_the_ending": 1, "outer_planes_before_relaxing": "Ag₂F, Ag₂F at 2.4 Å", "on_the_relaxed_bare_face": "each element's outermost atom lies at a depth of 0.0 Å for F and 0.1 Å for Ag", "bare_work_function_eV": 4.72}, "film": {"formula": "Ti", "space_group": "P6_3/mmc", "lattice_lengths_A": [2.93, 2.93, 4.638], "face": "(10-10)", "cells_in_the_ending": 1, "outer_planes_before_relaxing": "Ti, Ti at 0.8 Å, Ti at 2.5 Å", "note": "The lattice lengths are the unstrained crystal's, and the bare levels the strained film's.", "bare_work_function_eV": 3.91}, "fit": "7 cells of Ti(10-10) on 5 of Ag₂F(01-11), with [1-211] along [5-1-4-3], in 93.0 Å² and 145 atoms; the film is strained by +0.1% and −2.3% in the plane and +1.4% along its normal", "values": {"work_of_separation_J_per_m2": 3.9, "shortest_distance_across_A": 1.99, "contact_potential_eV": -0.82}, "standard_errors": {}, "definitions": {"work_of_separation_J_per_m2": "The energy to part the interface into two relaxed slabs, with the film still strained.", "shortest_distance_across_A": "The shortest distance between an atom of the substrate and one of the film.", "contact_potential_eV": "The film's work function less the substrate's, on the bare faces that join."}, "search": ["the learned potential PET-MAD, with D3's dispersion, relaxed 32 placings, and has a work of separation of 4.18 J/m² for this one", "Ag₂F ends, before relaxing and in one cell of its face, in Ag₂F, Ag₂F at 2.4 Å", "Ti ends, before relaxing and in one cell of its face, in Ti, Ti at 0.8 Å, Ti at 2.5 Å"], "other_endings": [], "bonding": "shortest distance across 1.99 Å (Ti–F, the film's atom first); contacts within 1.17 times their covalent radii and 0.7 Å of both atoms' shortest: Ti–F 16.1 per nm² at 1.99–2.41 Å, Ti–Ag 12.9 per nm² at 2.77–3.16 Å", "structure": {"cell_A": [[-7.425, -6.266, 0.0], [7.425, -6.266, 0.0], [0.0, 0.0, 35.84]], "symbols": "Ag F Ag Ag F Ag Ag F Ag Ag F Ag Ag F Ag Ag F Ag Ag F Ag Ag F Ag Ag F Ag Ag F Ag Ag F Ag Ag F Ag Ag F Ag Ag F Ag Ag F Ag Ag F Ag Ag F Ag Ag F Ag Ag F Ag Ag F Ag Ag F Ag Ag F Ag Ag F Ag Ag F Ag Ag F Ag Ti Ti Ti Ti Ti Ti Ti Ti Ti Ti Ti Ti Ti Ti Ti Ti Ti Ti Ti Ti Ti Ti Ti Ti Ti Ti Ti Ti Ti Ti Ti Ti Ti Ti Ti Ti Ti Ti Ti Ti Ti Ti Ti Ti Ti Ti Ti Ti Ti Ti Ti Ti Ti Ti Ti Ti Ti Ti Ti Ti Ti Ti Ti Ti Ti Ti Ti Ti Ti Ti", "substrate_atoms": 75, "positions_from_the_learned_potential_A": [[4.46, -6.45, 6.7], [-1.48, -2.12, 6.55], [-2.98, -4.03, 6.77], [5.94, -7.43, 9.01], [-2.96, -3.06, 9.1], [-1.49, -5.03, 9.13], [4.45, -8.47, 11.36], [-1.48, -4.15, 11.42], [-2.97, -6.11, 11.48], [-1.55, -3.16, 13.6], [-3.03, -5.11, 13.66], [4.52, -7.03, 13.91], [-2.47, -5.14, 15.87], [-4.62, -5.78, 18.06], [-0.37, -2.72, 15.95], [0.0, -0.18, 6.7], [1.49, -2.12, 6.55], [-0.01, -4.03, 6.77], [-5.94, -7.43, 9.01], [0.0, -3.06, 9.1], [1.48, -5.03, 9.13], [0.0, -2.2, 11.36], [1.48, -4.15, 11.42], [-0.0, -6.11, 11.48], [1.41, -3.14, 13.67], [0.03, -5.09, 14.03], [-0.03, -0.76, 13.9], [0.29, -5.33, 16.5], [-0.76, -7.1, 18.12], [-5.49, -7.7, 16.47], [1.49, -6.45, 6.7], [2.97, -8.38, 6.55], [1.48, -10.3, 6.77], [2.97, -7.43, 9.01], [1.49, -9.33, 9.1], [-4.46, -5.03, 9.13], [1.48, -8.47, 11.36], [-4.45, -4.15, 11.42], [-5.94, -6.11, 11.48], [3.04, -9.37, 13.64], [-5.89, -5.23, 14.23], [1.47, -7.15, 13.92], [2.01, -10.15, 16.04], [-0.1, -12.12, 16.79], [4.34, -8.77, 16.29], [-4.45, -6.45, 6.7], [-2.97, -8.38, 6.55], [2.96, -4.03, 6.77], [-2.97, -7.43, 9.01], [2.97, -3.06, 9.1], [4.45, -5.03, 9.13], [-4.45, -8.47, 11.36], [4.45, -4.15, 11.42], [2.97, -6.11, 11.48], [-2.96, -9.5, 13.69], [2.94, -5.24, 13.99], [-4.47, -7.12, 13.82], [2.73, -4.01, 15.95], [2.62, -6.98, 16.78], [-2.84, -7.87, 15.95], [-1.48, -6.45, 6.7], [0.0, -8.38, 6.55], [-1.49, -10.3, 6.77], [0.0, -7.43, 9.01], [-1.48, -9.33, 9.1], [-0.01, -11.29, 9.13], [-1.48, -8.47, 11.36], [0.0, -10.42, 11.42], [5.94, -6.11, 11.48], [0.05, -9.61, 13.62], [5.92, -5.12, 14.43], [-1.36, -7.12, 13.79], [-1.98, -10.4, 16.57], [4.85, -6.48, 18.0], [-0.11, -8.46, 16.02], [-4.22, -4.22, 29.29], [-2.63, -6.47, 28.41], [-4.74, -5.56, 26.86], [-3.16, -7.8, 25.95], [-4.21, -4.21, 24.31], [-2.62, -6.46, 23.39], [-4.76, -5.56, 21.71], [-3.12, -7.84, 20.77], [-4.26, -4.15, 19.16], [-2.67, -6.44, 18.37], [-1.04, -8.7, 29.29], [0.56, -10.95, 28.41], [-1.56, -10.03, 26.86], [0.03, -12.27, 25.95], [-1.03, -8.69, 24.31], [0.56, -10.93, 23.39], [-1.57, -10.04, 21.82], [-0.04, -12.24, 20.67], [-1.0, -8.71, 19.24], [0.4, -10.83, 18.23], [4.27, -7.81, 29.29], [-1.57, -3.79, 28.41], [3.74, -9.14, 26.86], [-2.09, -5.11, 25.95], [4.28, -7.79, 24.31], [-1.56, -3.77, 23.39], [3.78, -9.11, 21.83], [-2.13, -5.03, 20.73], [4.4, -7.91, 19.4], [-1.6, -3.79, 18.25], [0.02, -6.02, 29.29], [1.62, -8.26, 28.41], [-0.5, -7.35, 26.86], [1.09, -9.59, 25.95], [0.03, -6.0, 24.31], [1.62, -8.25, 23.39], [-0.49, -7.32, 21.73], [1.11, -9.56, 20.69], [0.14, -5.82, 19.38], [1.84, -8.29, 18.12], [5.33, -5.12, 29.29], [-0.51, -1.1, 28.41], [4.8, -6.45, 26.86], [-1.03, -2.43, 25.95], [5.34, -5.11, 24.31], [-0.5, -1.08, 23.39], [4.8, -6.44, 21.77], [-0.7, -2.51, 20.54], [5.24, -5.02, 19.4], [-0.52, -1.03, 18.14], [1.09, -3.33, 29.29], [2.68, -5.58, 28.41], [0.56, -4.66, 26.86], [2.15, -6.9, 25.95], [1.09, -3.32, 24.31], [2.68, -5.56, 23.39], [0.53, -4.72, 21.86], [2.23, -6.95, 20.64], [1.1, -3.35, 18.49], [2.75, -5.61, 18.2], [-5.28, -6.91, 29.29], [-3.69, -9.16, 28.41], [1.62, -1.98, 26.86], [3.21, -4.22, 25.95], [-5.27, -6.9, 24.31], [-3.68, -9.14, 23.39], [1.65, -1.92, 21.87], [2.9, -4.13, 20.58], [-5.4, -7.09, 19.38], [-3.66, -9.14, 18.32]], "relaxed_positions_A": [[4.46, -6.45, 6.7], [-1.48, -2.12, 6.55], [-2.98, -4.03, 6.77], [5.94, -7.43, 9.01], [-2.96, -3.06, 9.1], [-1.49, -5.03, 9.13], [4.45, -8.47, 11.36], [-1.48, -4.15, 11.42], [-2.97, -6.11, 11.48], [-1.54, -3.16, 13.6], [-3.02, -5.13, 13.64], [4.52, -7.03, 13.87], [-2.55, -5.12, 15.89], [-4.76, -5.7, 18.11], [-0.39, -2.68, 15.95], [0.0, -0.18, 6.7], [1.49, -2.12, 6.55], [-0.01, -4.03, 6.77], [-5.94, -7.43, 9.01], [0.0, -3.06, 9.1], [1.48, -5.03, 9.13], [0.0, -2.2, 11.36], [1.48, -4.15, 11.42], [0.0, -6.11, 11.48], [1.41, -3.14, 13.69], [0.03, -5.11, 13.97], [-0.02, -0.76, 13.87], [0.27, -5.27, 16.44], [-0.74, -7.07, 18.1], [-5.47, -7.72, 16.47], [1.49, -6.45, 6.7], [2.97, -8.38, 6.55], [1.48, -10.3, 6.77], [2.97, -7.43, 9.01], [1.49, -9.33, 9.1], [-4.46, -5.03, 9.13], [1.48, -8.47, 11.36], [-4.45, -4.15, 11.42], [-5.94, -6.11, 11.48], [3.05, -9.38, 13.62], [-5.9, -5.18, 14.08], [1.49, -7.15, 13.89], [2.02, -10.18, 16.01], [-0.03, -12.15, 16.83], [4.3, -8.72, 16.24], [-4.45, -6.45, 6.7], [-2.97, -8.38, 6.55], [2.96, -4.03, 6.77], [-2.97, -7.43, 9.01], [2.97, -3.06, 9.1], [4.45, -5.03, 9.13], [-4.45, -8.47, 11.36], [4.45, -4.15, 11.42], [2.97, -6.11, 11.48], [-2.93, -9.5, 13.68], [2.95, -5.19, 13.94], [-4.47, -7.14, 13.82], [2.8, -4.02, 15.96], [2.46, -6.99, 16.81], [-2.82, -7.88, 15.95], [-1.48, -6.45, 6.7], [0.0, -8.38, 6.55], [-1.49, -10.3, 6.77], [0.0, -7.43, 9.01], [-1.48, -9.33, 9.1], [-0.01, -11.29, 9.13], [-1.48, -8.47, 11.36], [0.0, -10.42, 11.42], [5.94, -6.11, 11.48], [0.04, -9.59, 13.61], [5.92, -5.13, 14.41], [-1.35, -7.13, 13.78], [-1.9, -10.38, 16.65], [4.82, -6.45, 18.04], [-0.06, -8.45, 16.01], [-4.24, -4.21, 29.34], [-2.64, -6.46, 28.46], [-4.76, -5.54, 26.91], [-3.17, -7.79, 25.99], [-4.23, -4.2, 24.36], [-2.64, -6.44, 23.44], [-4.77, -5.54, 21.79], [-3.14, -7.8, 20.84], [-4.23, -4.17, 19.32], [-2.71, -6.44, 18.37], [-1.05, -8.69, 29.34], [0.54, -10.94, 28.46], [-1.58, -10.02, 26.91], [0.01, -12.26, 25.99], [-1.05, -8.68, 24.36], [0.54, -10.92, 23.44], [-1.62, -10.04, 21.84], [-0.02, -12.27, 20.73], [-1.0, -8.69, 19.27], [0.53, -10.87, 18.27], [4.25, -7.79, 29.34], [-1.58, -3.78, 28.46], [3.72, -9.12, 26.91], [-2.11, -5.1, 25.99], [4.26, -7.78, 24.36], [-1.58, -3.76, 23.44], [3.77, -9.09, 21.87], [-2.12, -5.06, 20.83], [4.35, -7.86, 19.47], [-1.64, -3.77, 18.23], [0.01, -6.0, 29.34], [1.6, -8.25, 28.46], [-0.52, -7.33, 26.91], [1.07, -9.58, 25.99], [0.02, -5.99, 24.36], [1.6, -8.23, 23.44], [-0.5, -7.34, 21.79], [1.08, -9.57, 20.78], [0.08, -5.79, 19.41], [1.84, -8.34, 18.21], [5.31, -5.11, 29.34], [-0.52, -1.09, 28.46], [4.78, -6.44, 26.91], [-1.05, -2.42, 25.99], [5.32, -5.1, 24.36], [-0.52, -1.07, 23.44], [4.78, -6.43, 21.84], [-0.76, -2.52, 20.55], [5.26, -5.02, 19.48], [-0.57, -1.03, 18.16], [1.07, -3.32, 29.34], [2.66, -5.57, 28.46], [0.54, -4.65, 26.91], [2.13, -6.89, 25.99], [1.08, -3.31, 24.36], [2.66, -5.55, 23.44], [0.52, -4.71, 21.89], [2.16, -6.91, 20.7], [1.06, -3.35, 18.51], [2.76, -5.61, 18.22], [-5.3, -6.9, 29.34], [-3.71, -9.15, 28.46], [1.6, -1.96, 26.91], [3.19, -4.21, 25.99], [-5.29, -6.89, 24.36], [-3.7, -9.13, 23.44], [1.63, -1.92, 21.88], [2.91, -4.13, 20.6], [-5.39, -7.12, 19.41], [-3.67, -9.12, 18.36]], "largest_force_eV_per_A": 0.069}, "notes_on_the_results": {"warnings": ["The joined cell has rearranged, moving an atom of F in Ag₂F by 2.3 Å, and another search could end elsewhere.", "The crystals have begun to react or mix, and the values include that. These atoms have lost at least half of their shortest bonds to their own crystal, and are bonded to the other: 2 F of Ag₂F (from Ag to Ti)."]}, "run_times": ["structure search with the learned potential PET-MAD and D3 (145 atoms): 200 s on 16 vCPUs (Intel Xeon).", "r²SCAN+rVV10 relaxation of a slab in our DFT code, 3 runs (70 to 145 atoms): 49 to 895 s each on 16 vCPUs (AMD EPYC, Intel Xeon).", "r²SCAN+rVV10 single point of a slab in our DFT code, 3 runs (70 to 145 atoms): 129 to 598 s each on 16 vCPUs (AMD EPYC, Intel Xeon)."]}